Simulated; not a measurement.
{"step": "H in the O vacancy + H on a nearby anion → the vacancy + H₂, in a cell of charge +2", "site": "a vacancy of O", "place": "5.2 Å into the amorphous Al₂O₃ from interface 1, amorphous Al₂O₃ under amorphous SiO₂", "stack": "amorphous Al₂O₃ on amorphous SiO₂", "series": ["the reactions of one O vacancy (at O175, a vacancy of O) in a stack of amorphous Al₂O₃ on amorphous SiO₂, by the reagent", "the step H in the O vacancy + H on a nearby anion → the vacancy + H₂, in a cell of charge +2, at the O vacancy of amorphous Al₂O₃ in a stack of amorphous Al₂O₃ on amorphous SiO₂, by its depth at interface 1, amorphous Al₂O₃ under amorphous SiO₂"], "model": "The clean cell has 235 atoms and is 11.0 × 11.0 Å in the plane. It repeats 11 Å of amorphous Al₂O₃ and 13 Å of amorphous SiO₂, with no vacuum. The periodic stack has 11 Å of amorphous Al₂O₃ and 13 Å of amorphous SiO₂, with two abrupt interfaces and no hydrogen. Both glasses were melted and quenched together, with walls to keep their cations from mixing, on the learned potential NEP89, and then annealed on the learned potential PET-MAD, while a restraint kept the layers from polarising along the normal. This one was chosen from 8 that r²SCAN relaxed, by their energies, gaps, built-in fields and odd coordinations. r²SCAN aged it by keeping whichever of 140 local disturbances lowered it, and relaxed its atoms and its period at a fixed area. It is one model of many possible local structures.", "method": "Plane-wave PAW DFT in our DFT code, with waves that fade out about a cutoff of 510 eV and end at 561, the one k-point (¼, ¼, ¼) and 0.01 eV of Gaussian smearing. A model of springs sketched routes for this step, with its possible partners and the sides from which they meet. A learned potential followed those, and proposed 3 routes. The meta-GGA r²SCAN took a single point at each one's top, and relaxed the ends of each, with all atoms free in a fixed lattice. It ran a climbing-image nudged elastic band of five inner images on 1 of them. The screened hybrid HSE06 then relaxed that route's ends and band again. The values in the double range-separated hybrid HISS are single points on HSE06's structures. A charge's periodic images are removed by this study's own solution of Komsa and Pasquarello's model for layered dielectrics. A band edge is the bulk's in the same functional, lined up by the potential in its layer. Every functional's start, top and end were solved with a search for lower electronic states. This is one step at one site of one model, and another mechanism can be lower. The energies have no vibrations, tunnelling or temperature.", "known_errors": "Against 10 measured activation energies of H₂'s reaction with dangling bonds and of the H's loss, with zero-point terms, HSE06 was 0.35 eV off on average (16% of their size). That missed our marks, but beat predicting no change between like cases. The others' mean misses were: HISS 0.36 eV (17%), r²SCAN 0.39 eV (18%). At the Si and Ge of a channel, its barriers counted from H₂ in the gas were on average 0.33 eV too low (21%), and its energies to free an H atom 0.48 eV too high (18%). Some of the measured barriers count from H₂ dissolved in the oxide, which could move that first error by 0.1 eV (6%) either way. Those are all in Si, SiGe, SiC or SiO₂, and no other material's, passivant's or step's energy was checked. In 162 cases drawn at random, a wider search from another seed found a top over 0.1 eV lower in r²SCAN for 11, by up to 1.05 eV (65% of its barrier). In 124 cases, VASP's r²SCAN barrier on the same structures differed by 0.01 eV on average (0.9%).", "notes": ["In HSE06 O72 has left its own site at the end, and lies 1.0 Å from the vacancy's. So the vacancy has moved, and the energies that use the end include that move.", "In HSE06 and r²SCAN the program warned that an end may lie above its minimum, which would make the barrier from it too low.", "In HSE06 and r²SCAN an atom over 5 Å away moves by over 0.4 Å between the ends, so the energies may include a change in the stack itself."], "conventions": "The reaction energy is the end's less the start's. Each is this route's own local minimum, with the reactants or the products side by side, and their lowest form can lie well under it. Atoms keep their numbers in the clean stack, but for added ones and the site's own H, which follow those, and z runs across the layers. Each near atom is given in one periodic image, so a bond may cross the cell's edge. An IAO charge is an atom's charge in our DFT code's intrinsic atomic orbitals. This thin cell's gap is wider than the bulk's, so it can hold a carrier on atoms that it would leave in a thick layer.", "bonds_in_HSE06": {"broken": ["Al18–O217", "Al26–O188", "Al30–H236", "Al34–O106", "Al37–O197", "Al45–O72", "O72–H237"], "formed": ["Al3–O74", "Al25–O72", "Al30–O72", "Al33–O113", "Al34–O188", "Al37–O190", "Al45–O106", "H236–H237"]}, "reaction_energy_eV": {"HSE06": -0.79, "HISS": -0.83, "r²SCAN": -0.86}, "agreement_of_the_functionals": {"spread_of_the_barrier": "0.10 eV, or 20% of HSE06's barrier", "all_give_the_reaction_energy_one_sign": true}, "paths": {"HSE06": {"distance_along_it_angstrom": [0.0, 2.52, 4.75, 7.19, 9.6, 13.02, 15.36], "uncorrected_energy_eV": [0.0, 0.08, 0.6, -0.3, -0.15, -0.66, -0.83], "lengths_angstrom": {"Al3–O74": [2.75, 1.98, 1.96, 2.01, 2.04, 2.08, 2.02], "Al18–O217": [1.93, 1.91, 1.87, 1.87, 1.96, 2.93, 2.92], "Al20–H236": [3.12, 3.12, 3.19, 2.85, 2.79, 2.75, 2.67], "Al25–O72": [3.31, 3.28, 3.09, 3.44, 3.19, 2.55, 2.15], "Al25–H236": [1.99, 1.98, 2.24, 2.69, 3.16, 3.46, 2.8], "Al26–O188": [1.95, 1.98, 1.97, 1.94, 2.25, 3.06, 3.03], "Al30–O72": [2.63, 2.71, 2.63, 2.71, 1.88, 1.83, 1.87], "Al30–H236": [1.85, 1.79, 1.88, 2.21, 2.47, 2.68, 2.47], "Al33–O113": [3.15, 3.23, 3.24, 3.23, 2.96, 2.09, 2.08], "Al34–O106": [1.74, 1.75, 1.78, 1.77, 1.81, 2.72, 2.72], "Al34–O188": [2.84, 2.85, 2.83, 2.84, 2.25, 1.82, 1.81], "Al36–H236": [2.33, 3.01, 2.91, 3.05, 3.25, 3.26, 2.68], "Al37–O190": [3.3, 2.14, 2.14, 3.11, 3.43, 3.3, 2.12], "Al37–O197": [2.11, 3.28, 3.3, 2.35, 1.94, 2.01, 3.28], "Al45–O72": [2.02, 2.02, 2.24, 1.92, 2.81, 3.44, 3.55], "Al45–O106": [2.97, 2.88, 2.87, 2.87, 2.75, 1.83, 1.83], "O72–H237": [0.99, 0.98, 1.17, 2.77, 2.35, 2.0, 2.63], "H236–H237": [2.94, 2.99, 1.08, 0.75, 0.75, 0.74, 0.74]}}, "r²SCAN": {"distance_along_it_angstrom": [0.0, 3.73, 7.56, 11.15, 14.27, 17.89, 21.25], "uncorrected_energy_eV": [0.0, -0.43, -0.37, -0.32, -0.42, -0.9], "lengths_angstrom": {"Al3–O74": [2.78, 1.95, 2.03, 2.15, 2.02, 2.17, 2.02], "Al18–O217": [1.93, 1.9, 1.87, 2.34, 1.89, 2.58, 2.92], "Al20–H236": [3.11, 3.15, 2.81, 2.76, 2.74, 2.75, 2.65], "Al25–O72": [3.3, 3.06, 2.83, 3.3, 2.77, 2.15], "Al25–H236": [1.98, 2.08, 3.02, 3.19, 3.05, 3.27, 2.78], "Al26–O188": [1.96, 1.99, 1.95, 3.02, 2.11, 3.06, 3.03], "Al30–O72": [2.62, 2.94, 2.52, 1.83, 1.96, 1.84, 1.87], "Al30–H236": [1.84, 1.88, 2.33, 2.43, 2.59, 2.49], "Al33–O113": [3.15, 3.23, 3.2, 2.98, 3.07, 2.94, 2.09], "Al34–O106": [1.75, 1.77, 1.78, 1.91, 1.8, 1.95, 2.72], "Al34–O188": [2.86, 2.85, 2.82, 1.91, 2.48, 1.9, 1.81], "Al36–H236": [2.36, 3.03, 3.42, 3.3, 3.32, 2.67], "Al37–O190": [3.3, 2.13, 3.42, 3.33, 3.47, 3.31, 2.11], "Al37–O197": [2.1, 3.33, 1.94, 2.01, 1.9, 2.03, 3.27], "Al45–O72": [2.03, 2.01, 1.97, 3.12, 2.58, 3.22, 3.55], "Al45–O106": [2.98, 2.75, 2.83, 1.87, 2.74, 1.88, 1.83], "O72–H237": [0.99, 0.98, 2.65, 2.14, 2.4, 2.12, 2.62], "H236–H237": [2.96, 1.68, 0.75, 0.74, 0.75, 0.74, 0.73]}}}, "hydrogen's_vibrations_in_r²SCAN": {"moving_atoms_with_all_others_held": ["H236", "H237"], "harmonic_modes_per_cm": {"start": [854, 995, 1050, 1133, 1251, 3081], "top": [154, 842, 972, 1082, 1171, 3278], "end": [364, 498, 540, 623, 845, 4481]}, "note": "The top's unstable mode needs atoms that are held here, so it isn't among these, and the top's zero-point term keeps a mode too many.", "zero_point_energy_to_add_eV": {"barrier": {"H": -0.054, "D": -0.038}, "reverse_barrier": {"H": 0.009, "D": 0.006}, "reaction_energy": {"H": -0.063, "D": -0.044}}}, "rates": {"about": "Estimates as (kT/h) exp(−barrier/kT), with any zero-point term above, and with no entropy or tunnelling. They are for atoms that already lie as at that end, so the supply of a reactant isn't in them. A barrier under 0.15 eV has none, nor has a path with no top between its ends, or an end that is held or that lies over a dip. The isotope ratio is from the harmonic partition functions of the modes above. An error of 0.1 eV is a factor of 18 at 125 °C, and of 6 at 400 °C.", "forward at 125 °C": {"spread_in_decades": 1.3, "rate_over_that_with_D_for_every_moving_H": 1.2}, "forward at 400 °C": {"spread_in_decades": 0.7, "rate_over_that_with_D_for_every_moving_H": 1.1}, "reverse at 125 °C": {"rate_over_that_with_D_for_every_moving_H": 1.1}, "reverse at 400 °C": {"spread_in_decades": 0.8, "rate_over_that_with_D_for_every_moving_H": 1.2}}, "electrons_in_HSE06": {"gap of amorphous Al₂O₃, eV": 5.44, "start": {"iao_charges": {"H236": -0.28, "H237": 0.39, "Al25": 1.3, "Al36": 1.36, "Al30": 1.25, "Al20": 1.37, "O72": -0.72}, "localised orbitals over the valence edge of amorphous Al₂O₃": [{"eV": 5.71, "spin": "both", "filling": 0.0, "largest_shares": {"H236": 0.07, "Al25": 0.06, "O191": 0.04, "Al20": 0.04}}]}, "top": {"iao_charges": {"H236": -0.23, "H237": 0.27, "Al36": 1.35, "Al30": 1.28, "Al20": 1.37, "O72": -0.81}}, "end": {"iao_charges": {"H236": 0.0, "H237": 0.04, "Al25": 1.37, "Al36": 1.37, "Al20": 1.36, "O72": -0.88}}}, "ends_in_HSE06": {"start": [{"atom": "H236", "bonds_angstrom": {"Al30": 1.847}}, {"atom": "H237", "bonds_angstrom": {"O72": 0.99}}, {"atom": "Al25", "bonds_angstrom": {"O230": 1.737, "O97": 1.789, "O191": 1.83, "O167": 1.852}, "bond_angles_degrees": [83.2, 93.7, 101.2, 110.6, 118.0, 139.3]}, {"atom": "Al36", "bonds_angstrom": {"O81": 1.742, "O191": 1.777, "O73": 1.799, "O72": 1.934}, "bond_angles_degrees": [77.6, 95.9, 100.0, 116.4, 124.5, 146.4]}, {"atom": "Al30", "bonds_angstrom": {"O177": 1.762, "O60": 1.764, "O96": 1.835, "H236": 1.847, "O194": 1.922}}, {"atom": "Al20", "bonds_angstrom": {"O188": 1.724, "O81": 1.762, "O70": 1.786, "O95": 1.806}, "bond_angles_degrees": [88.4, 99.1, 100.0, 112.7, 116.5, 140.8]}, {"atom": "O72", "bonds_angstrom": {"H237": 0.99, "Al18": 1.921, "Al36": 1.934, "Al45": 2.02}, "bond_angles_degrees": [94.1, 94.1, 99.2, 112.8, 116.3, 133.7]}], "end": [{"atom": "H236", "bonds_angstrom": {"H237": 0.736}}, {"atom": "H237", "bonds_angstrom": {"H236": 0.736}}, {"atom": "Al25", "bonds_angstrom": {"O230": 1.739, "O97": 1.785, "O191": 1.797, "O167": 1.882, "O72": 2.155}}, {"atom": "Al36", "bonds_angstrom": {"O73": 1.792, "O191": 1.802, "O72": 1.829, "O81": 1.868}, "bond_angles_degrees": [85.0, 90.3, 100.3, 113.3, 115.1, 139.2]}, {"atom": "Al30", "bonds_angstrom": {"O177": 1.775, "O60": 1.803, "O96": 1.821, "O194": 1.864, "O72": 1.868}}, {"atom": "Al20", "bonds_angstrom": {"O81": 1.767, "O188": 1.807, "O70": 1.811, "O95": 1.818}, "bond_angles_degrees": [96.4, 99.7, 106.9, 107.5, 120.4, 121.9]}, {"atom": "O72", "bonds_angstrom": {"Al36": 1.829, "Al30": 1.868, "Al18": 1.929, "Al25": 2.155}, "bond_angles_degrees": [86.4, 88.7, 91.1, 121.9, 125.7, 141.6]}]}, "near_atoms_in_HSE06_angstrom": {"start": {"H237": [-1.13, -1.36, 0.93], "H236": [0.93, 0.58, 0.15], "O72": [-1.09, -1.03, 0.0], "Al30": [0.87, 1.66], "Al36": [-1.34, 0.87, -0.26], "Al18": [0.16, -2.31, -0.72], "O177": [1.19, -1.93, 0.72], "O230": [1.03, -1.15, -1.76], "O191": [-0.61, 1.07, -1.87], "Al25": [1.15, 0.58, -1.82], "O96": [-0.15, 0.87, 2.38], "O81": [-0.97, 2.48, 0.3], "O194": [-0.43, -1.55, 2.59], "O73": [-3.02, 0.29, 0.03], "Al45": [-3.01, -1.49, -0.41], "O60": [2.46, -0.39, 2.43], "O167": [2.81, 1.34, -1.5], "Al20": [0.34, 3.64, 0.17], "Al13": [-1.22, -0.15, 3.37], "O106": [-0.96, -3.63, -0.1], "O172": [-2.67, -1.75, -2.18], "Al38": [-0.15, 2.57, 2.92], "O217": [-0.31, -3.13, -2.4], "Al44": [3.8, 1.04, -0.1], "O97": [1.46, 1.13], "O70": [0.79, 3.75, 1.9], "O71": [-3.04, -2.66, 0.97], "O95": [1.97, 3.84, -0.59], "O56": [3.54, 2.24, 1.27], "O75": [-3.36, 2.64, 1.08], "Al33": [-4.32, 1.24, 0.76], "Al26": [-2.44, 3.9, 0.19], "Al34": [-2.11, -4.17, 1.1], "O188": [-0.8, 4.8, -0.4], "Al14": [3.21, 1.89, -3.21], "O113": [-4.76, -1.68, -0.32], "Al10": [3.42, 3.86, 0.48], "O180": [0.58, 5.15, -2.49], "Al3": [2.78, 3.88, -5.36], "O190": [1.73, 3.09, -6.43], "O74": [0.39, 5.22, -5.14], "Al37": [4.32, 1.08, -6.05], "O197": [4.8, -0.97, -5.91]}, "top, those over 0.1 Å from the start": {"H237": [0.0, 0.0, 0.0], "H236": [0.93, 0.48, 0.24], "O72": [-0.98, -0.58, -0.24], "Al30": [0.74, -0.64, 1.74], "Al36": [-1.74, 1.05, -0.76], "Al18": [-0.08, -2.05, -0.81], "O177": [1.04, -1.99, 0.6], "O230": [1.08, -1.04, -1.82], "O191": [-0.32, 1.44, -1.9], "Al25": [1.25, 0.68, -1.97], "O96": [-0.2, 0.79, 2.42], "O81": [-1.21, 2.49, 0.16], "O194": [-0.41, -1.65, 2.72], "O73": [-3.2, 0.3, 0.05], "Al45": [-3.04, -1.45, -0.25], "O60": [2.37, -0.49, 2.4], "Al20": [0.2, 3.59, 0.11], "Al13": [-1.31, -0.23, 3.35], "O106": [-1.05, -3.51, -0.17], "O172": [-2.65, -1.72, -2.03], "Al38": [-0.21, 2.48, 2.94], "O217": [-0.28, -3.01, -2.41], "O97": [1.55, 1.21, -3.63], "O70": [0.67, 3.67, 1.85], "O71": [-3.06, -2.61, 1.1], "O95": [1.85, 3.81, -0.6], "O75": [-3.51, 2.72, 1.1], "Al33": [-4.43, 1.3, 0.78], "Al26": [-2.53, 3.94, 0.2], "Al14": [3.21, 2.08, -3.22], "Al10": [3.31, 3.88, 0.46], "O180": [0.45, 5.3, -2.58], "Al3": [2.48, 4.2, -5.22], "O190": [2.06, 2.87, -6.35], "O74": [0.76, 5.13, -5.13], "Al37": [3.92, 1.84, -6.13], "O197": [5.12, -1.2, -5.69]}, "end, those over 0.1 Å from the start": {"H237": [1.74, 2.06, 1.2], "H236": [1.24, 1.85, 0.71], "O72": [0.31, 0.16, 0.1], "Al30": [0.89, -0.33, 1.81], "Al36": [-1.2, 1.16, -0.15], "Al18": [0.55, -1.67, -0.46], "O177": [1.55, -1.75, 0.97], "O230": [1.09, -1.02, -1.95], "O191": [-0.66, 1.25, -1.87], "Al25": [1.05, 0.71, -1.84], "O96": [-0.17, 0.99, 2.47], "O81": [-0.98, 3.0, 0.03], "O194": [-0.32, -1.48, 2.65], "O73": [-2.46, -0.09, 0.12], "Al45": [-1.8, -0.48], "O60": [2.55, -0.17, 2.5], "O167": [2.75, 1.41, -1.41], "Al20": [0.22, 4.28, 0.24], "O106": [-0.94, -2.54, -0.39], "O172": [-2.73, -1.78, -2.29], "Al38": [-0.13, 2.69, 2.97], "O217": [-0.35, -3.18, -2.79], "O97": [1.26, -3.51], "O70": [0.65, 4.02, 1.98], "O71": [-3.09, -3.16, 0.62], "O95": [1.92, 4.13, -0.41], "O56": [3.7, 2.31, 1.24], "O75": [-3.11, 2.07, 0.95], "Al33": [-4.19, 0.59, 0.63], "Al26": [-2.69, 3.61, 0.24], "Al34": [-2.05, -4.53, 1.1], "O188": [-0.66, 5.86, 0.12], "Al14": [3.12, 2.0, -3.14], "O113": [-4.53, -1.32, -0.12], "O180": [0.4, 5.29, -2.1], "Al3": [2.43, 4.14, -5.09], "O190": [1.98, 2.86, -6.23], "O74": [0.67, 5.09, -4.81], "Al37": [3.81, 1.81, -6.07], "O197": [4.99, -1.23, -5.71]}}, "run_times": ["r²SCAN relaxation in our DFT code (235 atoms): 40 s on 16 vCPUs (AMD EPYC).", "r²SCAN single point with a search for lower states in our DFT code, 4 runs (235 to 236 atoms): 67 to 162 s each on 16 vCPUs (AMD EPYC, AMD EPYC 9755, Intel Xeon 6975P-C).", "sketches of the reaction's routes from a model of springs: 5 s on 2 vCPUs (Intel Xeon).", "searches for saddles and their ends with a learned potential, and not DFT (236 atoms): 57 s on one shared H100.", "r²SCAN single point in our DFT code, 3 runs (236 atoms): 23 to 71 s each on 16 vCPUs (AMD EPYC, Intel Xeon).", "r²SCAN relaxation of a reaction's end in our DFT code, 6 runs (236 atoms): 64 to 116 s each on 16 vCPUs (AMD EPYC, Intel Xeon, Intel Xeon 6975P-C).", "r²SCAN elastic band in our DFT code (236 atoms): 1,781 s on 16 vCPUs (AMD EPYC).", "HSE06 relaxation in our DFT code (235 atoms): 16 s on one H200.", "HSE06 single point with a search for lower states in our DFT code (235 atoms): 25 s on one H200.", "HSE06 relaxation of a reaction's end in our DFT code, 2 runs (236 atoms): 292 to 293 s each on 16 vCPUs (AMD EPYC, Intel Xeon).", "HSE06 elastic band in our DFT code (236 atoms): 8,348 s on 16 vCPUs (AMD EPYC).", "HSE06 single point with a search for lower states in our DFT code, 3 runs (236 atoms): 25 to 27 s each on one H100.", "HISS single point with a search for lower states in our DFT code, 3 runs (236 atoms): 39 to 42 s each on one H100.", "HISS single point with a search for lower states in our DFT code (235 atoms): 36 s on one H200.", "r²SCAN displacements of hydrogen in our DFT code, 3 runs (236 atoms): 184 to 307 s each on 16 vCPUs (AMD EPYC, Intel Xeon 6975P-C)."]}